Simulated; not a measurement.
{"formula": "TlZnInI4", "space_group": "P2_1/m", "property": "electric field gradients and quadrupole couplings", "method": {"name": "r²SCAN+rVV10", "program": "dft", "known_error": "In our tests on 74 crystals, 83 quadrupole couplings of various elements lay typically 10% from the measured ones, and within 25% four times in five, though small ones can be far off."}, "notes": ["The gradients are for atoms at rest. Vzz is the tensor's principal value of largest size. A coupling is the size of eQVzz/h, for the isotope's tabulated quadrupole moment Q (Stone, IAEA, INDC(NDS)-0833, 2021). A site's number counts its element's sites in the structure's order.", "Spin–orbit coupling is left out, which can move the gradients at and beside Tl, In and I. In our tests it moved some heavy elements' by next to nothing, and Bi's in Bi₂Se₃ by over half.", "We haven't compared a gradient at Tl with measurement, so the known error doesn't cover it.", "The remaining notes are on the crystal's structure and ground state.", "Without spin–orbit coupling, the gap in r²SCAN+rVV10 of a halide of Tl or Pb is typically about 10% too narrow.", "With spin–orbit coupling a gap in r²SCAN+rVV10 is usually too narrow, so it needn't be nearer the real one than the gap without."], "caution": "Some of these results are doubtful; see the notes after them.", "structure": {"cell": {"a": 7.537, "b": 7.87, "c": 9.511, "beta": 108.51}, "sites": [["Tl", "2e", 0.2175, 0.25, 0.0495], ["Zn", "2e", 0.7811, 0.25, 0.2047], ["In", "2e", 0.2514, 0.25, 0.57], ["I", "2e", 0.5757, 0.25, 0.3773], ["I", "2e", 0.6023, 0.25, 0.9219], ["I", "4f", -0.0153, 0.0061, 0.7284]], "relaxed_in": "r²SCAN+rVV10", "starting_structure": "a calculated one from the Alexandria database"}, "values": {"sites": {"Tl": {"Vzz_1e21_V_per_m2": 8.05, "asymmetry": 0.82}, "Zn": {"Vzz_1e21_V_per_m2": 1.04, "asymmetry": 0.59, "isotope": "67Zn", "quadrupole_coupling_size_MHz": 3.07, "highest_NQR_line_MHz": 0.869}, "In": {"Vzz_1e21_V_per_m2": -1.88, "asymmetry": 0.16, "isotope": "115In", "quadrupole_coupling_size_MHz": 35.1, "highest_NQR_line_MHz": 5.84}, "I1": {"Vzz_1e21_V_per_m2": 35.6, "asymmetry": 0.13, "Vzz_axis": "towards a neighbouring Zn", "isotope": "127I", "quadrupole_coupling_size_MHz": 592, "highest_NQR_line_MHz": 177}, "I2": {"Vzz_1e21_V_per_m2": 34.5, "asymmetry": 0.24, "Vzz_axis": "towards a neighbouring Zn", "isotope": "127I", "quadrupole_coupling_size_MHz": 574, "highest_NQR_line_MHz": 170}, "I3": {"Vzz_1e21_V_per_m2": 17.6, "asymmetry": 0.04, "Vzz_axis": "towards a neighbouring Zn", "isotope": "127I", "quadrupole_coupling_size_MHz": 292, "highest_NQR_line_MHz": 87.6}}}, "ground_state": {"method": "r²SCAN+rVV10", "program": "dft", "energy_above_hull_meV_per_atom": 13, "magnetic_order": "none"}, "notes_on_the_results": {"notes": ["By Löwdin's projections, I1's p orbital along the axis of Vzz holds 1.69 electrons, and the two across it 1.86 each on average; I2's p orbital along the axis of Vzz holds 1.69 electrons, and the two across it 1.86 each on average; I3's p orbital along the axis of Vzz holds 1.77 electrons, and the two across it 1.78 each on average. These counts move charge from anions to cations, so they compare only between sites with like neighbours, and to about 0.03 electron. In our tests an imbalance of under 0.2 electron followed the gradient poorly.", "Where the asymmetry is near 1, Vzz's sign and axis say little."]}, "run_times": {"this_property": ["r²SCAN+rVV10 single point with electric field gradients (14 atoms, 80 k-points): 24 s on 16 vCPUs (Intel Xeon).", "r²SCAN+rVV10 single point (14 atoms, 80 k-points): 30 s on 16 vCPUs (Intel Xeon).", "Together these used 14 vCPU-minutes."]}}